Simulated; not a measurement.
{"material": "amorphous Ga₀.₆Ti₀.₄O₁.₇ on monolayer WSe₂", "family": "amorphous insulators on monolayer channels", "design": {"channel": "WSe2", "host": "Ga", "guest": "Ti", "share": 0.4, "nitrogen": 0}, "what": "one cell of amorphous Ga₀.₆Ti₀.₄O₁.₇", "formula": "Ga26Ti17O73", "method": "Quenched from the melt with the learned potential PET-MAD, which also gave the vibrations, and relaxed with its cell in r²SCAN (our DFT code). The gap with vibrations is from one snapshot, so its difference from the gap at rest is noisy. A gap is at Γ. It passes over one filled level for every 20 anions, and up to as many empty ones that are spread over fewer than ten atoms. The optical permittivity is from r²SCAN in VASP.", "check_against_measurements": {"summary": "This method failed its check, against 20 barriers for holes by photoemission on MoS₂ and WS₂ of one or more layers. A change of insulator was 1.31 eV off (root mean square), where 0.5 was allowed and predicting no change gives 1.28. The values were 1.0 eV off, and the worst, one each of TiO₂ and ZnO, 2.5 eV. Three changes of channel on silica were 0.95 eV off, against 0.57. Six conduction edges by internal photoemission were from 0.4 eV too low to 1.4 eV too high. These figures are from before hydrogen was tethered to the anions in the melt. The channel's gap, which the barrier for electrons subtracts, is unchecked, as are the density, the permittivity and the bonds.", "properties": {}}, "caveats": ["By our own rule, a cell is partly crystallised if its cations' strongest Bragg peak is over half a perfect crystal's. Glassy ones have 0.15 to 0.4 of it, and some lie between.", "The hybrid's gaps of these glasses can miss those of real films by about 2 eV either way. Silica's is 9.9 eV against a measured 8.9 (Afanas'ev and Stesmans, 2000)."], "quench_ps": 15.0, "partly_crystallised": false, "density_g_cm3": 4.19, "optical_permittivity_zz": 3.73, "gap_ev": {"r2scan": 3.551, "hse06": 4.663, "dielectric_dependent_pbe0": 5.606, "dielectric_dependent_pbe0_with_vibrations": 5.383}, "cations": {"Ga": {"anions_around": 4.385, "median_bond_angstrom": 1.872}, "Ti": {"anions_around": 5.235, "median_bond_angstrom": 1.928}}, "largest_force_left_ev_angstrom": 0.043, "structure_from_learned_potential": {"lattice_angstrom": [[11.491, 0.0, 0.0], [0.0, 11.491, 0.0], [0.0, 0.0, 11.491]], "sites_fractional": [["O", 0.4596, 0.6329, 0.6182], ["O", 0.6799, 0.2522, 0.8136], ["O", 0.7109, 0.1131, 0.6064], ["O", 0.6786, 0.9612, 0.3935], ["O", 0.6365, 0.3181, 0.2928], ["O", 0.8652, 0.514, 0.45], ["O", 0.6392, 0.9503, 0.8147], ["Ti", 0.1714, 0.6605, 0.5254], ["O", 0.7523, 0.3337, 0.5927], ["O", 0.8634, 0.094, 0.441], ["O", 0.2504, 0.8076, 0.5269], ["O", 0.5338, 0.2822, 0.54], ["O", 0.7058, 0.115, 0.1968], ["O", 0.4273, 0.8317, 0.0194], ["Ga", 0.2979, 0.1991, 0.4481], ["O", 0.784, 0.4953, 0.8916], ["Ti", 0.3404, 0.8249, 0.8927], ["Ga", 0.1591, 0.0018, 0.8533], ["O", 0.913, 0.6608, 0.2796], ["O", 0.798, 0.0719, 0.9205], ["O", 0.3519, 0.2408, 0.8949], ["Ti", 0.1357, 0.4997, 0.0804], ["Ti", 0.4112, 0.1745, 0.0274], ["Ga", 0.7804, 0.6868, 0.1905], ["Ti", 0.862, 0.2114, 0.5456], ["O", 0.2903, 0.0393, 0.4058], ["Ga", 0.4392, 0.4514, 0.1293], ["O", 0.2931, 0.6197, 0.4203], ["O", 0.8631, 0.9015, 0.6128], ["Ga", 0.838, 0.5997, 0.7757], ["Ga", 0.934, 0.1351, 0.9714], ["Ga", 0.3391, 0.1305, 0.7497], ["O", 0.075, 0.0601, 0.9901], ["O", 0.2023, 0.5945, 0.6696], ["Ti", 0.7339, 0.9641, 0.2345], ["O", 0.1715, 0.157, 0.7954], ["Ga", 0.8969, 0.6829, 0.4381], ["O", 0.9415, 0.4984, 0.6861], ["O", 0.5452, 0.5386, 0.0595], ["O", 0.3262, 0.0021, 0.8602], ["Ti", 0.5136, 0.9464, 0.6961], ["O", 0.9552, 0.1421, 0.6633], ["Ga", 0.051, 0.2459, 0.7476], ["O", 0.5382, 0.0794, 0.9959], ["O", 0.7146, 0.5835, 0.6595], ["Ga", 0.0472, 0.7504, 0.94], ["O", 0.4997, 0.7176, 0.3979], ["O", 0.4631, 0.2894, 0.1043], ["O", 0.99, 0.6569, 0.822], ["Ti", 0.7686, 0.8267, 0.9452], ["Ga", 0.5298, 0.9306, 0.0798], ["Ga", 0.2777, 0.3771, 0.6286], ["Ga", 0.7941, 0.3361, 0.8917], ["O", 0.8858, 0.9478, 0.2554], ["O", 0.3064, 0.4653, 0.0384], ["O", 0.418, 0.4494, 0.2931], ["O", 0.1698, 0.851, 0.9148], ["Ti", 0.7506, 0.264, 0.1833], ["O", 0.7482, 0.7253, 0.4693], ["O", 0.5329, 0.5973, 0.8218], ["Ga", 0.9844, 0.0383, 0.3476], ["Ga", 0.0076, 0.2868, 0.1921], ["O", 0.3027, 0.2178, 0.6093], ["O", 0.43, 0.2043, 0.3515], ["O", 0.1323, 0.4478, 0.8987], ["O", 0.0934, 0.6426, 0.047], ["Ga", 0.7468, 0.9722, 0.539], ["Ga", 0.2828, 0.3882, 0.9029], ["O", 0.5869, 0.4905, 0.4536], ["O", 0.3054, 0.6764, 0.8656], ["O", 0.7236, 0.3404, 0.0413], ["O", 0.5079, 0.9659, 0.2319], ["O", 0.1185, 0.3728, 0.6695], ["Ti", 0.6213, 0.2316, 0.6519], ["O", 0.3582, 0.431, 0.5026], ["Ga", 0.0833, 0.5317, 0.7694], ["O", 0.3127, 0.0907, 0.1364], ["Ti", 0.4466, 0.586, 0.4673], ["O", 0.8693, 0.324, 0.2846], ["O", 0.7502, 0.5279, 0.1923], ["Ti", 0.5178, 0.345, 0.3825], ["O", 0.0749, 0.9907, 0.4738], ["O", 0.3651, 0.9955, 0.6326], ["O", 0.2013, 0.5126, 0.2257], ["Ti", 0.5973, 0.6878, 0.7273], ["O", 0.602, 0.8785, 0.5842], ["Ti", 0.245, 0.4588, 0.3627], ["O", 0.7382, 0.7358, 0.8106], ["O", 0.9957, 0.4496, 0.1575], ["Ga", 0.7242, 0.4844, 0.5351], ["O", 0.8958, 0.2054, 0.1057], ["Ga", 0.1566, 0.1301, 0.1155], ["O", 0.9185, 0.8483, 0.9558], ["O", 0.7611, 0.6896, 0.0322], ["O", 0.1132, 0.5129, 0.4599], ["O", 0.1304, 0.9542, 0.6909], ["O", 0.6855, 0.7943, 0.2551], ["Ga", 0.8858, 0.4894, 0.2721], ["Ga", 0.3738, 0.5917, 0.7538], ["Ti", 0.6297, 0.8015, 0.4079], ["Ga", 0.3963, 0.0607, 0.2824], ["O", 0.6894, 0.9102, 0.0677], ["Ga", 0.696, 0.516, 0.0348], ["O", 0.0251, 0.7186, 0.5177], ["O", 0.2046, 0.306, 0.3791], ["Ti", 0.2323, 0.9533, 0.5453], ["O", 0.3511, 0.432, 0.7617], ["O", 0.5151, 0.1211, 0.7406], ["O", 0.0684, 0.1333, 0.2523], ["Ti", 0.6515, 0.0933, 0.8745], ["Ga", 0.9969, 0.445, 0.5444], ["O", 0.9401, 0.2664, 0.8681], ["O", 0.1402, 0.2866, 0.0951], ["Ga", 0.9929, 0.9846, 0.616], ["O", 0.9727, 0.2992, 0.4931], ["O", 0.4651, 0.8151, 0.7686]]}, "structure_after_r2scan": {"lattice_angstrom": [[11.272, 0.14, 0.207], [0.14, 11.934, 0.184], [0.207, 0.184, 11.187]], "sites_fractional": [["O", 0.4444, 0.6218, 0.6331], ["O", 0.6708, 0.2492, 0.8169], ["O", 0.714, 0.1202, 0.595], ["O", 0.7003, 0.9569, 0.3863], ["O", 0.6426, 0.3144, 0.2983], ["O", 0.8662, 0.5117, 0.4522], ["O", 0.6424, 0.9475, 0.8177], ["Ti", 0.1746, 0.666, 0.5323], ["O", 0.7509, 0.3306, 0.5913], ["O", 0.8709, 0.1103, 0.4188], ["O", 0.2527, 0.8078, 0.527], ["O", 0.5254, 0.2883, 0.5474], ["O", 0.7165, 0.1125, 0.1926], ["O", 0.4225, 0.837, 0.0295], ["Ga", 0.2863, 0.2077, 0.4413], ["O", 0.7784, 0.4876, 0.893], ["Ti", 0.3371, 0.8191, 0.9009], ["Ga", 0.1569, 0.9933, 0.8476], ["O", 0.9237, 0.6507, 0.2774], ["O", 0.7981, 0.0821, 0.9258], ["O", 0.3424, 0.2287, 0.8926], ["Ti", 0.1408, 0.5345, 0.0844], ["Ti", 0.4165, 0.1825, 0.0273], ["Ga", 0.7963, 0.6844, 0.1808], ["Ti", 0.8651, 0.2147, 0.5295], ["O", 0.2849, 0.0521, 0.407], ["Ga", 0.4345, 0.4516, 0.1219], ["O", 0.2996, 0.6228, 0.4223], ["O", 0.855, 0.9104, 0.6202], ["Ga", 0.825, 0.5995, 0.7768], ["Ga", 0.938, 0.1371, 0.9698], ["Ga", 0.3362, 0.126, 0.7472], ["O", 0.0751, 0.0504, 0.9913], ["O", 0.1953, 0.5976, 0.6832], ["Ti", 0.7483, 0.9636, 0.2219], ["O", 0.1652, 0.1447, 0.7885], ["Ga", 0.9024, 0.6737, 0.4378], ["O", 0.9355, 0.5004, 0.6903], ["O", 0.5491, 0.5433, 0.0758], ["O", 0.327, 0.9907, 0.8553], ["Ti", 0.5066, 0.9434, 0.7034], ["O", 0.9546, 0.1387, 0.6504], ["Ga", 0.0484, 0.2369, 0.7317], ["O", 0.5383, 0.0784, 0.9995], ["O", 0.7013, 0.5727, 0.6625], ["Ga", 0.0307, 0.7584, 0.9275], ["O", 0.5138, 0.7167, 0.4155], ["O", 0.4672, 0.2979, 0.0941], ["O", 0.9745, 0.6575, 0.8223], ["Ti", 0.7592, 0.8292, 0.9284], ["Ga", 0.5254, 0.9316, 0.0856], ["Ga", 0.2818, 0.3724, 0.6377], ["Ga", 0.7873, 0.3322, 0.8866], ["O", 0.9048, 0.9562, 0.2338], ["O", 0.2995, 0.4642, 0.0354], ["O", 0.4165, 0.445, 0.2898], ["O", 0.1634, 0.8467, 0.9086], ["Ti", 0.7609, 0.2573, 0.1898], ["O", 0.7562, 0.7294, 0.4798], ["O", 0.5176, 0.5788, 0.8385], ["Ga", 0.9928, 0.0409, 0.3337], ["Ga", 0.0278, 0.2889, 0.1854], ["O", 0.2991, 0.2203, 0.6064], ["O", 0.4313, 0.2086, 0.3514], ["O", 0.1141, 0.4625, 0.9185], ["O", 0.0707, 0.6646, 0.0524], ["Ga", 0.7385, 0.9775, 0.5416], ["Ga", 0.2445, 0.3605, 0.9312], ["O", 0.5858, 0.4871, 0.4519], ["O", 0.3031, 0.6753, 0.8868], ["O", 0.7244, 0.3353, 0.0471], ["O", 0.5127, 0.9639, 0.2431], ["O", 0.116, 0.3703, 0.6756], ["Ti", 0.6198, 0.231, 0.6522], ["O", 0.3553, 0.4344, 0.5049], ["Ga", 0.0701, 0.5328, 0.7792], ["O", 0.3248, 0.0913, 0.1379], ["Ti", 0.4504, 0.5883, 0.476], ["O", 0.8785, 0.3248, 0.2837], ["O", 0.7666, 0.5309, 0.186], ["Ti", 0.5145, 0.3469, 0.3849], ["O", 0.0728, 0.9822, 0.4647], ["O", 0.363, 0.9951, 0.6289], ["O", 0.2137, 0.549, 0.2259], ["Ti", 0.578, 0.6695, 0.7376], ["O", 0.5952, 0.895, 0.5786], ["Ti", 0.2473, 0.471, 0.3619], ["O", 0.7195, 0.7279, 0.8046], ["O", 0.0244, 0.4456, 0.1693], ["Ga", 0.7212, 0.4782, 0.5384], ["O", 0.9126, 0.2123, 0.1053], ["Ga", 0.1665, 0.119, 0.1024], ["O", 0.9097, 0.8658, 0.9168], ["O", 0.7786, 0.7023, 0.0221], ["O", 0.1157, 0.5214, 0.4665], ["O", 0.1265, 0.9516, 0.6861], ["O", 0.7046, 0.7932, 0.2532], ["Ga", 0.8949, 0.4834, 0.2754], ["Ga", 0.3534, 0.5745, 0.7778], ["Ti", 0.642, 0.8038, 0.4075], ["Ga", 0.4054, 0.0677, 0.2892], ["O", 0.6887, 0.9124, 0.0614], ["Ga", 0.6964, 0.4985, 0.0435], ["O", 0.0251, 0.7186, 0.5195], ["O", 0.2045, 0.3224, 0.367], ["Ti", 0.2316, 0.9503, 0.5414], ["O", 0.329, 0.4224, 0.7818], ["O", 0.515, 0.1143, 0.7387], ["O", 0.0869, 0.1417, 0.248], ["Ti", 0.6533, 0.0886, 0.8736], ["Ga", 0.0021, 0.4435, 0.5514], ["O", 0.9368, 0.2632, 0.8587], ["O", 0.1596, 0.2698, 0.0609], ["Ga", 0.9872, 0.9854, 0.612], ["O", 0.9818, 0.3057, 0.4969], ["O", 0.4661, 0.8068, 0.7734]]}, "run_times": ["r²SCAN and HSE06 on the channel in our DFT code, 2 runs (3 to 12 atoms): 24 to 45 s each on 16 vCPUs (AMD EPYC, Intel Xeon).", "melt, quench and vibrations of the glass with PET-MAD, 6 runs (116 atoms): 2,229 to 3,043 s each on 4 vCPUs (AMD EPYC).", "r²SCAN relaxation of the glass in our DFT code, 6 runs (116 atoms): 221 to 448 s each on 16 vCPUs (AMD EPYC).", "levels of the glass in our DFT code, once with HSE06 and twice with dielectric-dependent PBE0, 6 runs (116 atoms): 527 to 951 s each on 16 vCPUs (AMD EPYC, Intel Xeon).", "melt and quench of the film with PET-MAD, 16 runs (147 atoms): 1,095 to 5,265 s each on 4 vCPUs (AMD EPYC, Intel Xeon).", "relaxation of the sheet on the film with PET-MAD and D3, 16 runs (183 atoms): 230 to 842 s each on 4 vCPUs (AMD EPYC, Intel Xeon).", "r²SCAN+rVV10 relaxation of the stack in our DFT code, 16 runs (183 atoms): 98 to 645 s each on 16 vCPUs (AMD EPYC, Intel Xeon)."]}